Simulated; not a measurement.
{"formula": "SrAu2ZnAl", "space_group": "I-4m2", "property": "Mössbauer parameters", "of": {"nucleus": "197Au"}, "method": {"name": "r²SCAN", "program": "dft", "known_error": "Those of linear gold(I) were 11 to 38% too small, and those of square-planar gold(III) up to 1.9 mm/s off, most of all where the measured one is near zero."}, "notes": ["Spin–orbit coupling is left out, which can move the gradients at and beside Au. In our tests it moved some heavy elements' by next to nothing, and Bi's in Bi₂Se₃ by over half.", "The line was fitted to shifts from −1.47 to +2.45 mm/s, so one outside that range may be further off."], "values": {"sites": {"Au": {"isomer_shift_mm_per_s": null, "quadrupole_splitting_mm_per_s": 1.01, "Vzz_1e21_V_per_m2": 9.37, "asymmetry": 0.36, "Vzz_axis": "at right angles to c"}}}, "structure": {"cell": {"a": 4.34, "c": 11.388}, "sites": [["Sr", "2a", 0, 0, 0], ["Au", "4e", 0, 0, 0.3753], ["Zn", "2c", 0, 0.5, 0.25], ["Al", "2d", 0, 0.5, 0.75]], "relaxed_in": "r²SCAN", "starting_structure": "a calculated one from the Alexandria database"}, "ground_state": {"method": "r²SCAN", "program": "dft", "energy_above_hull_meV_per_atom": 10, "magnetic_order": "none"}, "notes_on_the_results": {"notes": ["The parameters are for atoms at rest. Velocities are for the γ ray of 77.3 keV. The splitting has the sign of eQVzz, for the ground level's tabulated quadrupole moment Q of +547 mb (Stone, IAEA, INDC(NDS)-0833, 2021).", "At Au the isomer shift comes out as +5.37 mm/s.", "By Löwdin's projections in the DFT code, Au's d orbitals hold 9.66 electrons, and dxy + dx²−y² − (dxz + dyz)/2 − dz² is −0.03, with z along the axis of Vzz. These counts move charge from anions to cations, so they compare only between sites with like neighbours, and to about 0.03 electron. A positive imbalance makes Vzz more positive, but uneven p orbitals, which aren't counted, often outweigh it.", "The isomer shift is against a source in Pt, from the density at the nucleus by a straight line that is fitted to the measured shifts of 12 sites. It misses those by nearly a fifth of their range, so the shift isn't given as a value."]}, "run_times": {"this_property": ["r²SCAN single point with electric field gradients (5 atoms, 4,000 k-points): 41 s on 4 vCPUs (Intel Xeon).", "r²SCAN single point with electric field gradients on a coarser k-mesh as a check (5 atoms, 1,728 k-points): 39 s on 4 vCPUs (Intel Xeon).", "r²SCAN single point (5 atoms, 864 k-points): 16 s on 4 vCPUs (AMD EPYC).", "Together these used 6.4 vCPU-minutes."]}}